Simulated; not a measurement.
{"material": "amorphous Si₀.₈Ti₀.₂O₂ on monolayer MoSe₂", "family": "amorphous insulators on monolayer channels", "design": {"channel": "MoSe2", "host": "Si", "guest": "Ti", "share": 0.2, "nitrogen": 0}, "what": "one periodic stack of amorphous Si₀.₈Ti₀.₂O₂ and monolayer MoSe₂, with two interfaces", "formula": "Mo12Ti9H8O94Se24Si36", "method": "A stack is periodic, with one perfect trigonal prismatic sheet of 12 formula units between the two faces of a film of the insulator. The film was melted and quenched alone by the learned potential PET-MAD, with every mass set to 25 u, and four hydrogens on each face, which extra anions balance (two H₂O in an oxide). Restraints kept it within 21 Å, the anions apart, and each hydrogen on an anion near its face. That potential, with D3's dispersion, laid the sheet on the film and set the stack's height. Then r²SCAN+rVV10 relaxed its atoms for up to about eight steps at Γ, and r²SCAN at one other k-point lined up the sheet and the film's middle by the potentials at their atoms. The insulator's edges are medians over 6 cells of the glass alone, which PET-MAD quenched and r²SCAN relaxed. They are from PBE0 with 1/ε∞ of exact exchange, in one snapshot of PET-MAD's zero-point and 300 K vibrations. The sheet is cut from the 2H crystal, as r²SCAN+rVV10 relaxes that. Its edges are the free sheet's in HSE06, each moved as spin–orbit coupling moves r²SCAN's. The code is our DFT code, but for the crystal, the spin–orbit shifts and the glass's ε∞, which are VASP's. VASP is version 6.6.1, in our patched build r9 for the channel, and its unpatched build for the permittivity. Stacks and cells of the glass are tested by their structures, with limits of our own, and those that fail are left out of the means. A stack fails if its film flew apart in the melt, if its film is polarised, if it holds a molecule of N₂, or if it partly crystallised. A cell of the glass fails for either of the last two reasons, and also counts as partly crystallised if neighbouring cations' bond-order vectors q₆ overlap by over 0.5 on average. One with a bond between two anions is also run in r²SCAN on 2×2×2 k-points, and fails unless it has a gap of at least 0.5 eV there. Any that fail several tests are counted under only one. The method's own check against measurements was made without these tests. A film counts as polarised if its ions' formal charges, such as −2 for O, add up to a dipole of over 15 e Å, or if its potential varies by over 1 eV with depth. That potential is r²SCAN's at the atoms, less the bulk glass's, averaged over each of six layers 3 Å deep, and without the part that the two surfaces share in the median of this design's films.", "check_against_measurements": {"summary": "This method failed its check, against 20 barriers for holes by photoemission on MoS₂ and WS₂ of one or more layers. A change of insulator was 1.31 eV off (root mean square), where 0.5 was allowed and predicting no change gives 1.28. The values were 1.0 eV off, and the worst, one each of TiO₂ and ZnO, 2.5 eV. Three changes of channel on silica were 0.95 eV off, against 0.57. Six conduction edges by internal photoemission were from 0.4 eV too low to 1.4 eV too high. These figures are from before hydrogen was tethered to the anions in the melt. The channel's gap, which the barrier for electrons subtracts, is unchecked, as are the density, the permittivity and the bonds.", "properties": {}}, "caveats": ["A stack has a gap if r²SCAN gives it over 0.3 eV at its one k-point. The others are averaged in, and the mean is unsound if they are the majority.", "By our own rule, a cell is partly crystallised if its cations' strongest Bragg peak is over half a perfect crystal's. Glassy ones have 0.15 to 0.4 of it, and some lie between.", "The hybrid's gaps of these glasses can miss those of real films by about 2 eV either way. Silica's is 9.9 eV against a measured 8.9 (Afanas'ev and Stesmans, 2000).", "The quick quench leaves defects in some films, such as molecules of water, or silicon with under four anions."], "caution": "Some of these results are doubtful; see the notes after them.", "this_stack": {"electron_barrier_ev": 1.285, "hole_barrier_ev": 4.675, "r2scan_gap_at_one_k_point_ev": 1.389}, "mean_of_all_stacks": {"electron_barrier_ev": 1.491, "hole_barrier_ev": 4.467, "percent_with_a_gap": 100.0}, "stacks_in_the_mean": "12 of 16", "partly_crystallised": false, "strongest_bragg_peak_of_the_cations": 0.183, "closest_pair_across_without_hydrogen": {"atoms": "Se–O", "angstrom": 2.98}, "hydrogens_on_no_anion": 0, "oxygens_with_two_or_more_hydrogens": 0, "silicons_with_under_four_anions": 0, "quench_ps": 14.4, "structure_from_learned_potential": {"lattice_angstrom": [[11.46, 0.0, 0.0], [-5.73, 9.924, 0.0], [0.0, 0.0, 28.875]], "sites_fractional": [["Mo", 0.1793, 0.6707, 0.0575], ["Se", 0.8457, 0.3365, 0.9997], ["Se", 0.8441, 0.3361, 0.1144], ["Mo", 0.3449, 0.003, 0.0576], ["Se", 0.0115, 0.671, 0.0007], ["Se", 0.012, 0.6708, 0.1139], ["Mo", 0.1793, 0.1699, 0.0581], ["Se", 0.8449, 0.8367, 0.9998], ["Se", 0.8445, 0.8364, 0.1146], ["Mo", 0.3456, 0.5036, 0.0583], ["Se", 0.0133, 0.17, 0.0009], ["Se", 0.0106, 0.1693, 0.1145], ["Mo", 0.5118, 0.8369, 0.0575], ["Se", 0.1798, 0.5026, 0.0011], ["Se", 0.1776, 0.5035, 0.1151], ["Mo", 0.5118, 0.3369, 0.0577], ["Se", 0.1791, 0.0043, 0.0003], ["Se", 0.1781, 0.0027, 0.1151], ["Mo", 0.6782, 0.6703, 0.0571], ["Se", 0.3449, 0.3372, 0.0007], ["Se", 0.3457, 0.3368, 0.1156], ["Mo", 0.8444, 0.0026, 0.0573], ["Se", 0.5103, 0.6694, 0.0003], ["Se", 0.5129, 0.6712, 0.1149], ["Mo", 0.6787, 0.1699, 0.0572], ["Se", 0.3453, 0.8369, 0.0001], ["Se", 0.3455, 0.837, 0.115], ["Mo", 0.8448, 0.5028, 0.0572], ["Se", 0.5117, 0.1701, 0.0003], ["Se", 0.5119, 0.1699, 0.1146], ["Mo", 0.0121, 0.8379, 0.0573], ["Se", 0.6781, 0.5028, 0.9999], ["Se", 0.6792, 0.5045, 0.114], ["Mo", 0.0115, 0.3366, 0.0576], ["Se", 0.6784, 0.0033, 0.9999], ["Se", 0.6786, 0.0037, 0.1146], ["O", 0.1913, 0.8609, 0.4775], ["O", 0.302, 0.2577, 0.3552], ["Si", 0.5674, 0.9405, 0.6822], ["O", 0.3125, 0.5315, 0.776], ["Si", 0.7042, 0.3023, 0.5639], ["O", 0.3553, 0.9954, 0.6021], ["Si", 0.9295, 0.2404, 0.8486], ["Si", 0.8056, 0.5066, 0.3362], ["O", 0.6047, 0.3827, 0.2143], ["O", 0.8245, 0.5752, 0.4472], ["O", 0.2552, 0.3608, 0.5998], ["O", 0.4035, 0.2511, 0.5938], ["Si", 0.1381, 0.934, 0.7539], ["O", 0.5554, 0.1765, 0.5517], ["Ti", 0.2851, 0.4346, 0.7209], ["O", 0.9408, 0.015, 0.6906], ["O", 0.0365, 0.0821, 0.3995], ["Ti", 0.4808, 0.3084, 0.3767], ["O", 0.4572, 0.9689, 0.708], ["Si", 0.691, 0.3982, 0.7724], ["O", 0.9058, 0.8253, 0.4261], ["O", 0.6863, 0.568, 0.6599], ["O", 0.5627, 0.8166, 0.7115], ["O", 0.5371, 0.0414, 0.7942], ["O", 0.0916, 0.0196, 0.7862], ["O", 0.0313, 0.7752, 0.7601], ["O", 0.8061, 0.103, 0.261], ["Ti", 0.6486, 0.8048, 0.7614], ["Si", 0.6731, 0.5423, 0.6046], ["Si", 0.9614, 0.9786, 0.442], ["Si", 0.4009, 0.1249, 0.5686], ["O", 0.7493, 0.2889, 0.2496], ["O", 0.9723, 0.2807, 0.7329], ["O", 0.83, 0.9929, 0.4565], ["Ti", 0.4643, 0.2533, 0.2482], ["O", 0.0723, 0.0154, 0.4816], ["Ti", 0.8478, 0.4334, 0.46], ["O", 0.3464, 0.6995, 0.3051], ["O", 0.5542, 0.9262, 0.2736], ["O", 0.1286, 0.6446, 0.5246], ["Si", 0.3834, 0.4241, 0.4677], ["Si", 0.0431, 0.9807, 0.6627], ["O", 0.0853, 0.5731, 0.9122], ["O", 0.719, 0.0692, 0.6858], ["O", 0.7866, 0.3719, 0.5169], ["O", 0.016, 0.3455, 0.2859], ["O", 0.7484, 0.3017, 0.4217], ["Si", 0.5405, 0.6599, 0.4154], ["O", 0.0439, 0.4501, 0.5828], ["Si", 0.6084, 0.5499, 0.7082], ["O", 0.7775, 0.1927, 0.8321], ["Ti", 0.6554, 0.1183, 0.2784], ["Si", 0.1487, 0.2475, 0.6352], ["O", 0.4929, 0.1618, 0.3917], ["Si", 0.1489, 0.9516, 0.5096], ["Si", 0.389, 0.3766, 0.5751], ["O", 0.9171, 0.1882, 0.9017], ["O", 0.3808, 0.8419, 0.5275], ["O", 0.7958, 0.0018, 0.3684], ["O", 0.1437, 0.9735, 0.7003], ["O", 0.7812, 0.9794, 0.7667], ["Si", 0.6394, 0.1705, 0.3929], ["Si", 0.8158, 0.6732, 0.4085], ["Si", 0.3213, 0.5702, 0.3325], ["O", 0.4114, 0.5927, 0.379], ["O", 0.003, 0.2405, 0.6301], ["O", 0.1671, 0.1522, 0.8682], ["O", 0.02, 0.4641, 0.4457], ["O", 0.4844, 0.5871, 0.4647], ["O", 0.9284, 0.4056, 0.6644], ["O", 0.2368, 0.4039, 0.4517], ["O", 0.4888, 0.1197, 0.2614], ["O", 0.3465, 0.7858, 0.7761], ["Si", 0.1028, 0.6092, 0.5792], ["O", 0.6387, 0.0518, 0.4233], ["Si", 0.9497, 0.7577, 0.5898], ["O", 0.6923, 0.683, 0.7402], ["O", 0.2749, 0.6304, 0.8503], ["Si", 0.2485, 0.7633, 0.494], ["O", 0.5964, 0.4226, 0.7376], ["Si", 0.9386, 0.3342, 0.6173], ["O", 0.0167, 0.5382, 0.7429], ["O", 0.289, 0.9761, 0.7701], ["O", 0.9964, 0.1713, 0.8175], ["O", 0.1791, 0.4918, 0.6945], ["O", 0.2899, 0.0753, 0.5277], ["Si", 0.127, 0.1543, 0.814], ["Si", 0.33, 0.3188, 0.3038], ["O", 0.5914, 0.816, 0.4194], ["O", 0.5281, 0.8965, 0.6288], ["O", 0.2875, 0.2345, 0.2551], ["O", 0.9633, 0.8391, 0.6365], ["O", 0.6902, 0.4136, 0.5936], ["O", 0.6655, 0.4154, 0.3634], ["O", 0.792, 0.2516, 0.5931], ["Si", 0.4078, 0.9421, 0.7617], ["O", 0.4902, 0.3517, 0.3026], ["O", 0.5259, 0.5141, 0.5881], ["O", 0.2047, 0.2752, 0.6879], ["O", 0.82, 0.5416, 0.7857], ["O", 0.4462, 0.3599, 0.4326], ["O", 0.4551, 0.5171, 0.6987], ["Si", 0.0076, 0.3894, 0.338], ["Ti", 0.8648, 0.0993, 0.7194], ["Si", 0.3662, 0.6719, 0.8031], ["O", 0.6796, 0.1641, 0.3394], ["O", 0.2744, 0.6881, 0.4506], ["O", 0.0278, 0.402, 0.8449], ["O", 0.7899, 0.6731, 0.5776], ["O", 0.3719, 0.3708, 0.5196], ["Si", 0.9659, 0.1898, 0.267], ["Si", 0.9818, 0.6246, 0.7783], ["O", 0.5284, 0.7396, 0.81], ["Si", 0.7536, 0.426, 0.236], ["Si", 0.7146, 0.9671, 0.4177], ["O", 0.9151, 0.4557, 0.3434], ["O", 0.6624, 0.6398, 0.3982], ["Si", 0.6609, 0.1928, 0.8012], ["Si", 0.0209, 0.4282, 0.7097], ["O", 0.6155, 0.3031, 0.8187], ["O", 0.0571, 0.6398, 0.827], ["Si", 0.1125, 0.5602, 0.8578], ["O", 0.2498, 0.2851, 0.7859], ["O", 0.2445, 0.699, 0.6067], ["O", 0.3168, 0.4531, 0.3003], ["O", 0.9693, 0.2639, 0.3726], ["O", 0.7864, 0.521, 0.2817], ["O", 0.9953, 0.6474, 0.5996], ["Si", 0.9544, 0.1163, 0.3619], ["Ti", 0.1846, 0.5168, 0.4289], ["O", 0.875, 0.6552, 0.3598], ["O", 0.0075, 0.1219, 0.3098], ["O", 0.8705, 0.5189, 0.1988], ["O", 0.1211, 0.0967, 0.6237], ["O", 0.7258, 0.2822, 0.7532], ["O", 0.0451, 0.858, 0.5496], ["Ti", 0.3871, 0.8589, 0.5911], ["O", 0.0477, 0.1954, 0.2212], ["O", 0.1656, 0.5044, 0.3575], ["H", 0.4258, 0.7852, 0.2942], ["H", 0.9507, 0.5893, 0.2129], ["H", 0.1376, 0.209, 0.2272], ["H", 0.6183, 0.8968, 0.2676], ["H", 0.2894, 0.3653, 0.8052], ["H", 0.2344, 0.1294, 0.8764], ["H", 0.14, 0.661, 0.9255], ["H", 0.9833, 0.1634, 0.9098]]}, "structure_after_r2scan": {"lattice_angstrom": [[11.46, 0.0, 0.0], [-5.73, 9.924, 0.0], [0.0, 0.0, 28.875]], "sites_fractional": [["Mo", 0.2351, 0.7009, 0.0581], ["Se", 0.8993, 0.3667, 0.0002], ["Se", 0.901, 0.3666, 0.1152], ["Mo", 0.4005, 0.0335, 0.0579], ["Se", 0.0676, 0.7022, 0.0014], ["Se", 0.067, 0.7006, 0.1152], ["Mo", 0.235, 0.201, 0.0574], ["Se", 0.9011, 0.8679, 0.0], ["Se", 0.9001, 0.8677, 0.1154], ["Mo", 0.4009, 0.5338, 0.0582], ["Se", 0.0677, 0.2009, 0.0002], ["Se", 0.068, 0.201, 0.1144], ["Mo", 0.5673, 0.8675, 0.0581], ["Se", 0.2358, 0.5347, 0.0005], ["Se", 0.2336, 0.5334, 0.1156], ["Mo", 0.5671, 0.3673, 0.0575], ["Se", 0.2345, 0.0338, 0.0002], ["Se", 0.2345, 0.0352, 0.1155], ["Mo", 0.7343, 0.7011, 0.0574], ["Se", 0.4012, 0.3682, 0.0], ["Se", 0.4008, 0.3664, 0.1155], ["Mo", 0.9001, 0.0337, 0.0576], ["Se", 0.5668, 0.7007, 0.0004], ["Se", 0.5681, 0.7008, 0.1155], ["Mo", 0.7342, 0.2002, 0.0579], ["Se", 0.4009, 0.8672, 0.0004], ["Se", 0.4009, 0.8675, 0.1158], ["Mo", 0.8996, 0.533, 0.0578], ["Se", 0.5673, 0.2, 0.0003], ["Se", 0.5673, 0.2007, 0.1154], ["Mo", 0.0674, 0.8689, 0.0581], ["Se", 0.7339, 0.5338, 0.9999], ["Se", 0.7329, 0.5343, 0.1145], ["Mo", 0.0674, 0.368, 0.0574], ["Se", 0.7329, 0.0333, 0.0003], ["Se", 0.7346, 0.0341, 0.1157], ["O", 0.1698, 0.8451, 0.4778], ["O", 0.2889, 0.2576, 0.3527], ["Si", 0.5577, 0.9324, 0.6806], ["O", 0.3048, 0.5362, 0.7719], ["Si", 0.6832, 0.2866, 0.5655], ["O", 0.3332, 0.9796, 0.604], ["Si", 0.9272, 0.2355, 0.849], ["Si", 0.7932, 0.5001, 0.338], ["O", 0.6057, 0.3933, 0.2153], ["O", 0.8051, 0.5637, 0.4502], ["O", 0.2317, 0.3444, 0.5978], ["O", 0.3813, 0.2351, 0.5946], ["Si", 0.1331, 0.9305, 0.7504], ["O", 0.5346, 0.1598, 0.5534], ["Ti", 0.2685, 0.4216, 0.7201], ["O", 0.927, 0.9984, 0.69], ["O", 0.0188, 0.0681, 0.3994], ["Ti", 0.4652, 0.3031, 0.3752], ["O", 0.4508, 0.9661, 0.7061], ["Si", 0.6851, 0.395, 0.7716], ["O", 0.8826, 0.8142, 0.4296], ["O", 0.6698, 0.5563, 0.6599], ["O", 0.5511, 0.8092, 0.711], ["O", 0.5337, 0.0414, 0.792], ["O", 0.0849, 0.0224, 0.778], ["O", 0.0322, 0.7725, 0.7613], ["O", 0.7881, 0.0956, 0.2623], ["Ti", 0.6397, 0.8001, 0.7607], ["Si", 0.6513, 0.527, 0.6049], ["Si", 0.9435, 0.9701, 0.4431], ["Si", 0.3796, 0.1084, 0.57], ["O", 0.7434, 0.2895, 0.2502], ["O", 0.9622, 0.2703, 0.7346], ["O", 0.8161, 0.9917, 0.457], ["Ti", 0.4586, 0.2647, 0.2463], ["O", 0.0555, 0.0059, 0.4824], ["Ti", 0.8289, 0.4214, 0.462], ["O", 0.3305, 0.7043, 0.3119], ["O", 0.5325, 0.9264, 0.2755], ["O", 0.1096, 0.6287, 0.5254], ["Si", 0.3662, 0.4123, 0.468], ["Si", 0.0264, 0.9646, 0.6606], ["O", 0.0713, 0.5438, 0.9112], ["O", 0.7102, 0.0601, 0.6833], ["O", 0.7673, 0.357, 0.5188], ["O", 0.0007, 0.3371, 0.2879], ["O", 0.7274, 0.2924, 0.4233], ["Si", 0.5236, 0.6514, 0.4182], ["O", 0.0239, 0.4348, 0.5843], ["Si", 0.592, 0.5383, 0.7083], ["O", 0.7785, 0.1879, 0.8284], ["Ti", 0.6425, 0.1192, 0.2785], ["Si", 0.129, 0.2322, 0.6345], ["O", 0.4739, 0.154, 0.3902], ["Si", 0.1284, 0.9369, 0.5096], ["Si", 0.3677, 0.3603, 0.5749], ["O", 0.9016, 0.2002, 0.9035], ["O", 0.3596, 0.8296, 0.5289], ["O", 0.7779, 0.9922, 0.369], ["O", 0.1316, 0.9554, 0.6956], ["O", 0.7724, 0.976, 0.7652], ["Si", 0.6206, 0.1634, 0.3924], ["Si", 0.7966, 0.6623, 0.4114], ["Si", 0.3068, 0.5706, 0.3353], ["O", 0.3948, 0.5866, 0.3818], ["O", 0.9822, 0.2251, 0.632], ["O", 0.2043, 0.1557, 0.8574], ["O", 0.0007, 0.4513, 0.4475], ["O", 0.4658, 0.576, 0.4671], ["O", 0.9097, 0.3914, 0.6665], ["O", 0.2186, 0.3912, 0.4527], ["O", 0.4807, 0.1316, 0.2618], ["O", 0.3369, 0.7881, 0.7755], ["Si", 0.0826, 0.5939, 0.58], ["O", 0.619, 0.0426, 0.4221], ["Si", 0.9265, 0.7399, 0.5886], ["O", 0.6761, 0.6726, 0.7397], ["O", 0.2675, 0.6282, 0.8484], ["Si", 0.2287, 0.7495, 0.4951], ["O", 0.5832, 0.4136, 0.7384], ["Si", 0.9185, 0.3199, 0.6192], ["O", 0.0106, 0.5314, 0.7435], ["O", 0.2867, 0.9829, 0.7666], ["O", 0.9917, 0.1527, 0.8248], ["O", 0.1621, 0.4767, 0.6923], ["O", 0.2697, 0.0579, 0.5288], ["Si", 0.1256, 0.1509, 0.8103], ["Si", 0.3214, 0.3261, 0.3023], ["O", 0.5782, 0.808, 0.423], ["O", 0.5141, 0.8843, 0.6277], ["O", 0.2808, 0.2454, 0.2532], ["O", 0.9414, 0.8226, 0.635], ["O", 0.667, 0.3972, 0.5947], ["O", 0.6505, 0.4065, 0.3637], ["O", 0.7714, 0.2376, 0.5953], ["Si", 0.4029, 0.9438, 0.76], ["O", 0.4819, 0.3618, 0.3019], ["O", 0.5032, 0.4982, 0.589], ["O", 0.1896, 0.2612, 0.6863], ["O", 0.8132, 0.5407, 0.7829], ["O", 0.4302, 0.3524, 0.4318], ["O", 0.4386, 0.502, 0.6977], ["Si", 0.9917, 0.3798, 0.34], ["Ti", 0.8557, 0.0901, 0.7174], ["Si", 0.3573, 0.6727, 0.8012], ["O", 0.6689, 0.1646, 0.3397], ["O", 0.2575, 0.6756, 0.4519], ["O", 0.0343, 0.3936, 0.8393], ["O", 0.7667, 0.6559, 0.5765], ["O", 0.3558, 0.3543, 0.5192], ["Si", 0.9482, 0.1815, 0.2679], ["Si", 0.9762, 0.6196, 0.7785], ["O", 0.5194, 0.7402, 0.8088], ["Si", 0.7527, 0.4294, 0.2368], ["Si", 0.6983, 0.9605, 0.4185], ["O", 0.901, 0.4476, 0.3468], ["O", 0.6429, 0.6275, 0.4005], ["Si", 0.6609, 0.1911, 0.7994], ["Si", 0.0072, 0.4165, 0.7107], ["O", 0.6161, 0.3005, 0.8184], ["O", 0.0426, 0.6266, 0.8283], ["Si", 0.1052, 0.5488, 0.8569], ["O", 0.2285, 0.2912, 0.7804], ["O", 0.2229, 0.6855, 0.6081], ["O", 0.3065, 0.4599, 0.3008], ["O", 0.9551, 0.2541, 0.3744], ["O", 0.7815, 0.5193, 0.2836], ["O", 0.9718, 0.6296, 0.5988], ["Si", 0.9372, 0.1053, 0.3624], ["Ti", 0.1658, 0.5043, 0.4304], ["O", 0.8591, 0.6463, 0.3633], ["O", 0.9893, 0.1119, 0.3103], ["O", 0.8707, 0.5211, 0.2002], ["O", 0.1001, 0.0815, 0.6215], ["O", 0.7217, 0.2814, 0.7512], ["O", 0.0219, 0.8403, 0.5485], ["Ti", 0.3672, 0.8445, 0.5925], ["O", 0.0285, 0.1886, 0.2217], ["O", 0.1495, 0.4963, 0.3596], ["H", 0.4074, 0.7883, 0.2984], ["H", 0.9619, 0.5543, 0.2103], ["H", 0.1206, 0.2073, 0.2262], ["H", 0.5926, 0.8943, 0.2664], ["H", 0.262, 0.3707, 0.8003], ["H", 0.2886, 0.1568, 0.8555], ["H", 0.087, 0.6247, 0.9269], ["H", 0.9752, 0.2097, 0.9224]]}, "definitions": "The barrier for holes is the channel's valence edge less the insulator's, and that for electrons is the insulator's conduction edge less the channel's. By our own rule, the glass's valence edge passes over one filled level for every 20 anions, which in oxides usually puts it 0.2 to 0.7 eV under the highest, and with nitrogen can put it further. Its conduction edge passes over up to as many empty levels that are spread over fewer than ten atoms.", "notes_on_the_results": {"caveats": ["The barriers rest on the dipoles of the film's faces, which the potential and the assumed amount of hydrogen set, and the standard errors leave that out. The potential feels no long-range field, and nothing keeps a film unpolarised. So a stack's barriers are for the film's middle, between faces whose own can differ by up to 1 eV in the stacks that count. An insulator that is grown on a sheet may meet it quite differently, and its screening of the sheet's gap isn't included."]}, "run_times": ["r²SCAN and HSE06 on the channel in our DFT code, 2 runs (3 to 12 atoms): 10 to 58 s each on 16 vCPUs (AMD EPYC).", "melt, quench and vibrations of the glass with PET-MAD, 6 runs (120 atoms): 1,881 to 2,859 s each on 4 vCPUs (AMD EPYC).", "r²SCAN relaxation of the glass in our DFT code, 6 runs (120 atoms): 203 to 392 s each on 16 vCPUs (AMD EPYC).", "levels of the glass in our DFT code, once with HSE06 and twice with dielectric-dependent PBE0, 6 runs (120 atoms): 291 to 526 s each on 16 vCPUs (AMD EPYC, Intel Xeon).", "melt and quench of the film with PET-MAD, 16 runs (147 atoms): 1,664 to 4,268 s each on 4 vCPUs (AMD EPYC).", "relaxation of the sheet on the film with PET-MAD and D3, 16 runs (183 atoms): 338 to 1,310 s each on 4 vCPUs (AMD EPYC).", "r²SCAN+rVV10 relaxation of the stack in our DFT code, 16 runs (183 atoms): 90 to 190 s each on 16 vCPUs (AMD EPYC, Intel Xeon)."]}